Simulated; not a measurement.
{"step": "RuO(OH)* + H* → RuO* + H2O*", "face": "Ru(0001)", "about": "Part of a network of reactions for the thermal atomic layer deposition of Ru on itself. The slab was cut from the crystal at rev-vdW-DF2's lattice (a = 2.711, c = 4.276 Å), and is 6.4 Å thick, with its lowest 50% of atoms held. In rev-vdW-DF2's tests of this slab with Cl, CO and an adatom, a finer k-mesh than the energies' moved an energy of adsorption by up to 0.01 eV (0.5%), a wider cell (where the site was the same) by 0.01 eV (0.6%), and more held layers by 0.07 eV (3.3%), where the percentages are of those energies' mean size.", "method": "Plane-wave PAW DFT in our DFT code. rev-vdW-DF2 made the structures and vibrations, from starts that learned potentials proposed, and r²SCAN+rVV10, optB88-vdW and RPBE are single points on those structures. optB88-vdW is close kin to rev-vdW-DF2, so their agreement shows little, and RPBE has no dispersion, so it binds large fragments too weakly. A star marks what is adsorbed. Each fragment is alone in its cell on a clean face, where a film that grows is crowded and rough. Energies are electronic, with no zero-point energy unless they say so. The slab is Ru64, with its lowest 32 atoms held, in a cell of 1.02 nm² by 22.5 Å, with a dipole correction. Its k-mesh is 2×2 shifted for structures and 3×3 shifted for energies, which are extrapolated from a Gaussian smearing of 0.2 eV. Each energy had a search for lower electronic states. rev-vdW-DF2's also tested for a magnet, and the other methods have spin only where it found one. Wavenumbers are with the slab held still, so by the reduced mass the stretch of a bond to one of its atoms is too low, by up to about half where that atom is much the lighter. Reactants and products are each at their lowest found, and apart, from runs that aren't among those timed here. Atoms count as bonded within 1.22 times the sum of their covalent radii plus 0.1 Å, and hollows of different stacking aren't told apart.", "search": "The learned potential PET-MAD began 18 scans and 40 guesses with the bonds half made, and refined the lowest. Another learned potential climbed from 32 copies of the lowest tops. DFT tried 2 of the lowest paths, and a lower one may exist. Moves between sites and conformers are taken to be faster than the step. One calculator jumped between all these structures, which is the likely cause of any warning on its trajectory's energy.", "known_errors": ["Against 15 barriers of small molecules on Ru, Rh, Ir and NiAl, derived from measurements (three are those of functionals that match molecular beams, one of them RPBE), the mean absolute error was 0.41 eV (46% of the mean size) in rev-vdW-DF2, 0.50 (55%) in r²SCAN+rVV10, 0.35 (39%) in optB88-vdW and 0.16 (18%) in RPBE. On average rev-vdW-DF2 put the 7 from the gas 0.56 eV (77%) too low, the 5 splittings on the surface 0.29 eV (31%) too low and the 3 recombinations 0.28 eV (22%) too high. In rev-vdW-DF2, 29 differences between them of over 0.2 eV (0.87 on average) were 58% off, and 86% had the right sign. So rev-vdW-DF2 missed our pass mark (0.2 eV and 25%, with differences under 50% off and 85% right in sign). RPBE met it. Trends between faces are barely tested. No measured case had a halogen, a precursor or a large ligand, or was on Mo or a silicide.", "In all 26 whole reactions that were checked against tabulated enthalpies (of metal halides, carbonyls and RuO₄), all four methods put the way from the gaseous precursor to the film too far uphill, by a mean 1.6 to 1.9 eV a molecule (47% to 57% of the mean size). Their spread doesn't show this error, and how it's shared among the steps is unknown.", "A random 162 steps were searched again on PET-MAD alone, about three times as hard and from another seed. In rev-vdW-DF2 its top was over 0.1 eV lower (about 14% of a typical barrier) in 24, and that much higher in 11. Only 10 of the lower ones were converged saddles that lead to the products, and those were at most 0.5 eV lower.", "As a test of the program alone, VASP made r²SCAN+rVV10 single points on the same structures for 1099 steps of smaller fragments without spin. Its barriers differed from our DFT code's by a mean 0.004 eV (0.6% of their mean size), and by at most 0.03."], "outcome": "The top is a saddle that was converged on DFT's forces, with a negative curvature along its mode. DFT relaxations from its two sides gave the structures before and after it. Those could stop at 0.05 eV/Å, so either may be a shelf and no true minimum. It's the highest point of a path of several stages, not all of which DFT followed. The saddle's mode hardly changes the reacting Ru–O or O–H distance, so it's mainly another motion, such as a turn, a slide or an approach to the slab.", "top_above_the_reactants_eV": {"rev-vdW-DF2": 1.17, "r²SCAN+rVV10": 1.23, "optB88-vdW": 1.16, "RPBE": 1.04, "range": "0.19 eV, 17% of their mean size (0.07 eV without RPBE)"}, "reaction_energy_eV": {"rev-vdW-DF2": 0.81, "r²SCAN+rVV10": 0.96, "optB88-vdW": 0.79, "RPBE": 0.42, "range": "0.54 eV, 72% of their mean size (0.17 eV without RPBE)", "signs": "agree"}, "rates": {"about": "By transition-state theory, at kT/h over the highest in free energy of the top and the two sides, with no tunnelling, diffusion or count of equivalent paths. Where two fragments meet, a constant is per site, and is to be multiplied by both coverages. The adsorbate's atoms vibrate harmonically on a rigid slab, with imaginary modes and those under 50 cm⁻¹ raised to that, which understates the entropy of what is loosely bound.", "°C": [200, 300, 400], "forward": {"rev-vdW-DF2_zero_point_change_to_the_top_eV": 0.09, "rev-vdW-DF2_prefactor_over_the_top_at_300_°C_per_s": "4.9e+13", "log10_rate_constant_per_s": {"rev-vdW-DF2": [0.2, 2.6, 4.3], "r²SCAN+rVV10": [-0.4, 2.1, 3.9], "optB88-vdW": [0.4, 2.8, 4.4], "RPBE": [1.6, 3.8, 5.3], "range": [2.0, 1.7, 1.4], "range_without_RPBE": [0.8, 0.7, 0.5]}}, "backward": {"rev-vdW-DF2_zero_point_change_to_the_top_eV": -0.02, "rev-vdW-DF2_prefactor_over_the_top_at_300_°C_per_s": "4.8e+11", "log10_rate_constant_per_s": {"rev-vdW-DF2": [8.0, 8.6, 9.1], "r²SCAN+rVV10": [9.0, 9.5, 9.8], "optB88-vdW": [8.0, 8.6, 9.1], "RPBE": [5.3, 6.4, 7.2], "range": [3.7, 3.1, 2.6], "range_without_RPBE": [1.0, 0.9, 0.7]}}}, "in_rev-vdW-DF2": {"apart": {"RuO(OH)*": "Ru to 4 Ru; O to 1 Ru (×2)", "H*": "H to 3 Ru", "RuO*": "Ru to 3 Ru", "H2O*": "O to 1 Ru"}, "along_the_path": {"before": {"eV_against_the_top_on_the_structures_mesh": -0.62, "parting_Ru1–O2_Å": 2.17, "forming_O2–H5_Å": 0.98, "bonded": "Ru to 3 Ru; O to 1 Ru"}, "top": {"eV_against_the_top_on_the_structures_mesh": 0.0, "parting_Ru1–O2_Å": 3.44, "forming_O2–H5_Å": 0.98, "bonded": "Ru to 3 Ru; O to 1 Ru (×2)"}, "after": {"eV_against_the_top_on_the_structures_mesh": -0.03, "parting_Ru1–O2_Å": 3.42, "forming_O2–H5_Å": 0.98, "bonded": "Ru to 3 Ru; O to 1 Ru (×2)"}}, "at_the_top": {"bonds_to_the_slab_Å": {"Ru1–Ru(s)": [2.35, 2.36, 2.55], "O2–Ru(s)": [2.32], "O4–Ru(s)": [1.99]}, "own_bonds_Å": {"O2–H3": 0.98, "Ru1–O4": 1.84, "O2–H5": 0.98}, "bader_charge_e": -0.49, "bader_charges_e": {"Ru1": 0.31, "O2": -1.09, "H3": 0.53, "O4": -0.8, "H5": 0.56}, "work_function_eV": {"clean": 5.3, "with_it": 4.87}, "d_band_centre_of_the_bonded_atoms_when_clean_eV": -1.46, "largest_move_of_a_slab_atom_Å": 0.2, "wavenumbers_cm-1": "154i 82 104 118 137 162 200 221 366 468 502 652 1519 3409 3531", "structure_Å": "Ru1 0.00 0.00 1.76; O2 -0.02 -3.39 2.34; H3 -0.19 -2.51 2.75; O4 0.01 1.81 2.08; H5 -0.85 -3.89 2.46; Ru(s) -1.51 -0.68 0.07; Ru(s) 1.49 -0.67 0.07; Ru(s) 0.00 1.93 0.09; Ru(s) -0.01 -2.98 0.06"}}, "run_times": ["a search for a fragment's poses with the learned potential PET-MAD (68 atoms): 153 s on 16 vCPUs (AMD EPYC).", "a search for a step's saddles with the learned potential PET-MAD (69 atoms): 1,128 s on 16 vCPUs (AMD EPYC).", "rev-vdW-DF2 search for a saddle and its ends in our DFT code, with the learned potential PET-MAD choosing the steps (69 atoms): 844 s on 16 vCPUs (AMD EPYC).", "rev-vdW-DF2 relaxation of a slab in our DFT code (64 atoms): 29 s on 16 vCPUs (AMD EPYC).", "rev-vdW-DF2 single point on a slab in our DFT code, with a search for lower electronic states, 3 runs (64 to 69 atoms): 16 to 310 s each on 16 vCPUs (AMD EPYC).", "r²SCAN+rVV10 single point on a slab in our DFT code, with a search for lower electronic states, 2 runs (64 to 69 atoms): 130 to 161 s each on 16 vCPUs (AMD EPYC).", "optB88-vdW single point on a slab in our DFT code, with a search for lower electronic states, 2 runs (64 to 69 atoms): 32 to 42 s each on 16 vCPUs (AMD EPYC).", "RPBE single point on a slab in our DFT code, with a search for lower electronic states, 2 runs (64 to 69 atoms): 24 to 41 s each on 16 vCPUs (AMD EPYC).", "searches for saddles and their ends with a learned potential, and not DFT (69 atoms): 17 s on one shared H100.", "rev-vdW-DF2 force constants of an adsorbate by finite differences in our DFT code (69 atoms): 419 s on 16 vCPUs (AMD EPYC)."]}